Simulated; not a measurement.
{"formula": "FeSb2O4", "space_group": "P4_2/mbc", "property": "altermagnetism and spin splitting", "method": {"name": "r²SCAN+U (U = 2.5 eV on Fe)", "program": "dft", "known_error": "Its classing of a given order agreed with a second analysis for all 137 antiferromagnets in our tests, so it is as sure as the calculated order and structure."}, "notes": ["The values leave out spin–orbit coupling.", "The remaining notes are on the crystal's structure and ground state.", "In our tests on oxides, the gap in r²SCAN with a U missed measured ones by 0.5 eV on average, and was about as often too wide as too narrow.", "r²SCAN+U can choose the wrong magnetic order, or give one to a crystal that really has none."], "structure": {"cell": {"a": 8.694, "c": 5.916}, "sites": [["Fe", "4d", 0, 0.5, 0.25], ["Sb", "8h", 0.1661, 0.1768, 0], ["O", "8g", 0.1793, 0.6793, 0.25], ["O", "8h", 0.1398, 0.3987, 0]], "relaxed_in": "r²SCAN+U (U = 2.5 eV on Fe)", "starting_structure": "a measured one from the Crystallography Open Database"}, "values": {"is_altermagnet": false, "largest_spin_moment_within_a_sphere_μB": 3.47, "best_other_order_less_best_altermagnet_meV_per_magnetic_atom": -10}, "measured": ["Measured: ordered moment 3.8 μB (for Fe, roughly, at 4.2 K, by neutron diffraction, on a powder).", "Measured: ordered moment 3.8 μB (for Fe, 4.2 K)."], "ground_state": {"method": "r²SCAN+U", "program": "dft", "energy_above_hull_meV_per_atom": 0, "magnetic_order": "antiferromagnetic"}, "notes_on_the_results": {"notes": ["In the calculated order, spins are opposed in all of the Fe–Fe pairs at 2.96 Å. The real crystal's pattern can be another.", "It isn't an altermagnet, since an inversion takes one spin's atoms to the other's, which makes the two spins' bands the same at every k-point. Of the orders that were searched, the best altermagnet lies 10 meV per Fe higher. That compares the best order of each sort on the structure and k-points of the search's rougher runs, and so leaves out what each gains by relaxing."]}}